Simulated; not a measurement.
{"formula": "KSn2(PO4)3", "space_group": "R-3", "property": "phonon spectrum", "method": {"name": "harmonic phonons by finite displacements in r²SCAN", "program": "The DFT code for the forces and phonopy 4.13 for the interpolation, with our own scripts for the force constants and sums", "known_error": "In our tests of r²SCAN on insulators without moments, the highest optical frequency at Γ, without any longitudinal shift, was typically 1.3% from the measured one (91 crystals) and the entropy at 298 K 1.2% (62), with nine in ten within about 6 and 4%, but one soft polar mode was 30% too low."}, "notes": ["The force constants are from frozen waves at 4 distinct wavevectors, on a superlattice that is at least 16 Å across.", "The LO–TO splitting is from Born charges and ε∞ found by perturbation theory with r²SCAN.", "The optical frequencies at Γ are without the shift of the longitudinal modes.", "The sums over the modes are given whether or not the crystal survives to each temperature, and leave out anharmonicity and thermal expansion.", "An instability between the calculated wavevectors could be missed, as could a weak one to a uniform strain.", "The Debye temperature is that of a Debye spectrum with the same mean frequency, and can lie far from the usual one, which rests on the sound waves.", "The dispersion's lines are in the reciprocal axes of the conventional cell, and run from Γ up to the wave that doubles the primitive cell. A point with * is interpolated, which is least sure for the lowest branches, and can make a real mode imaginary. At ζ = 0 the longitudinal modes have their shift for that direction. Only the lowest and the highest modes are listed, and … stands for the rest.", "Wavevectors q are in the reciprocal axes of the conventional cell.", "The values leave out spin–orbit coupling.", "The remaining notes are on the crystal's structure and ground state.", "The gap in r²SCAN is typically 20 to 30% too narrow, by our tests."], "values": {"has_imaginary_modes": false, "highest_frequency_cm-1": 1232, "optical_frequencies_at_gamma_cm-1": [62, 62, 83, 83, 90, 90, 104, 116, 119, 119, 127, 127, 140, 140, 153, 158, 163, 163, 163, 163, 168, 171, 191, 191, 191, 194, 194, 202, 211, 214, 214, 216, 229, 243, 254, 254, 270, 275, 275, 298, 301, 301, 303, 303, 322, 342, 342, 357, 357, 358, 365, 394, 394, 406, 406, 431, 433, 438, 438, 446, 453, 453, 459, 542, 542, 547, 547, 557, 559, 570, 570, 570, 582, 582, 585, 615, 630, 630, 643, 643, 656, 1009, 1009, 1012, 1012, 1033, 1033, 1037, 1037, 1039, 1043, 1050, 1050, 1050, 1050, 1073, 1075, 1077, 1077, 1083, 1083, 1093, 1176, 1199, 1206], "highest_longitudinal_frequency_at_gamma_cm-1": 1232, "frequencies_at_zone_boundary_cm-1": {"q = (0, 0, 3/2)": [47, 47, 62, 62, 85, 85, 90, 98, 99, 99, 110, 110, 121, 125, 125, 139, 139, 152, 152, 153, 157, 168, 170, 170, 181, 187, 188, 189, 189, 205, 205, 210, 210, 215, 216, 242, 249, 249, 252, 253, 258, 258, 310, 312, 320, 320, 322, 322, 338, 338, 341, 341, 379, 393, 396, 396, 403, 403, 429, 438, 441, 441, 447, 450, 450, 466, 545, 545, 549, 549, 557, 561, 570, 570, 574, 574, 577, 577, 636, 636, 640, 640, 641, 644, 1015, 1015, 1018, 1018, 1031, 1031, 1032, 1032, 1039, 1045, 1045, 1050, 1050, 1053, 1074, 1080, 1080, 1080, 1080, 1083, 1175, 1180, 1197, 1229], "q = (0, 1/2, 1)": [48, 60, 65, 65, 73, 75, 80, 94, 97, 105, 107, 110, 115, 123, 124, 128, 129, 143, 149, 150, 158, 160, 164, 171, 180, 184, 196, 199, 202, 206, 208, 213, 219, 221, 224, 225, 247, 254, 260, 262, 267, 276, 299, 299, 314, 314, 323, 328, 338, 347, 350, 351, 362, 366, 398, 400, 405, 408, 420, 422, 444, 446, 448, 452, 454, 455, 541, 543, 550, 551, 558, 559, 568, 572, 573, 579, 580, 586, 625, 632, 636, 640, 642, 653, 1010, 1012, 1019, 1024, 1031, 1033, 1038, 1038, 1039, 1044, 1048, 1055, 1058, 1061, 1073, 1074, 1074, 1077, 1078, 1089, 1168, 1183, 1201, 1213], "q = (1/2, 0, 1/2)": [55, 57, 61, 68, 81, 81, 90, 93, 97, 98, 106, 107, 110, 125, 132, 137, 143, 145, 151, 152, 160, 166, 166, 172, 179, 180, 187, 196, 197, 208, 210, 211, 218, 219, 227, 228, 233, 245, 248, 251, 259, 260, 311, 315, 319, 320, 326, 332, 342, 344, 352, 353, 356, 365, 399, 401, 407, 410, 419, 421, 440, 446, 450, 452, 454, 454, 543, 548, 551, 552, 556, 557, 566, 572, 575, 576, 580, 584, 628, 628, 635, 637, 646, 655, 1013, 1014, 1024, 1026, 1030, 1031, 1034, 1034, 1039, 1040, 1042, 1050, 1055, 1056, 1072, 1073, 1080, 1081, 1087, 1092, 1177, 1179, 1204, 1204]}, "dispersion_cm-1": {"(ζ, 0, 0)": {"ζ = 0": [0, 0, 0, 62, 64, 83, 85, 90, 90, 104, 116, 119, 119, 127, 127, 140, 140, 153, 158, 163, "…", 1093, 1176, 1181, 1199, 1206], "ζ = 3/4*": [50, 51, 57, 65, 71, 82, 91, 93, 103, 105, 108, 115, 119, 122, 127, "…", 1089, 1169, 1183, 1198, 1220], "ζ = 3/2": [48, 60, 65, 65, 73, 75, 80, 95, 97, 105, 107, 110, 115, 123, 124, "…", 1089, 1168, 1183, 1201, 1213]}, "(ζ, ζ, 0)": {"ζ = 0": [0, 0, 0, 62, 64, 83, 85, 90, 90, 104, 116, 119, 119, 127, 127, 140, 140, 153, 158, 163, "…", 1093, 1176, 1181, 1199, 1206], "ζ = 1/3*": [53, 58, 63, 65, 72, 81, 88, 91, 94, 101, 107, 111, 112, 119, 122, "…", 1089, 1173, 1182, 1199, 1209], "ζ = 1/2": [48, 60, 65, 65, 73, 75, 80, 95, 97, 105, 107, 110, 115, 123, 124, "…", 1089, 1168, 1183, 1201, 1213]}, "(0, 0, ζ)": {"ζ = 0": [0, 0, 0, 62, 62, 83, 83, 90, 90, 104, 116, 119, 119, 127, 127, 140, 140, 153, 158, 163, 163, 163, 163, 168, 180, "…", 1093, 1154, 1179, 1206, 1232], "ζ = 3/4*": [39, 39, 58, 58, 62, 77, 77, 96, 96, 100, 115, 115, 116, 131, 131, 142, 142, 153, 153, 153, 158, 166, 166, 166, 184, "…", 1088, 1162, 1182, 1202, 1231], "ζ = 3/2": [47, 47, 62, 62, 85, 85, 90, 98, 99, 99, 110, 110, 121, 125, 125, 139, 139, 152, 152, 153, 157, 169, 170, 170, "…", 1083, 1175, 1180, 1197, 1229]}}, "density_of_states": {"bin_width_cm-1": 100, "percent_of_modes": [8, 18, 13, 12, 10, 11, 6, 0, 0, 0, 19, 2, 1]}, "mean_frequency_cm-1": 483, "mean_frequency_by_element_cm-1": {"K": 116, "Sn": 215, "P": 657, "O": 515}, "debye_temperature_of_the_mean_frequency_K": 927, "widest_gap_cm-1": 353, "branch_groups": [{"branches": 42, "range_cm-1": [0, 276], "kinetic_energy_percent": {"O": 55, "Sn": 22, "K": 14}}, {"branches": 16, "range_cm-1": [297, 410], "kinetic_energy_percent": {"O": 77, "Sn": 12, "P": 10}}, {"branches": 8, "range_cm-1": [418, 466], "kinetic_energy_percent": {"O": 94}}, {"branches": 12, "range_cm-1": [540, 586], "kinetic_energy_percent": {"O": 64, "P": 33}}, {"branches": 6, "range_cm-1": [615, 656], "kinetic_energy_percent": {"O": 66, "P": 31}}, {"branches": 20, "range_cm-1": [1009, 1093], "kinetic_energy_percent": {"O": 73, "P": 26}}, {"branches": 2, "range_cm-1": [1154, 1183], "kinetic_energy_percent": {"O": 64, "P": 35}}, {"branches": 2, "range_cm-1": [1197, 1232], "kinetic_energy_percent": {"O": 66, "P": 34}}], "zero_point_energy_meV_per_atom": 89.9, "vibrational_free_energy_meV_per_atom": {"50 K": 90, "100 K": 88, "200 K": 80, "298 K": 65, "600 K": -13, "1000 K": -167}, "vibrational_entropy_J_per_K_mol_atoms": {"50 K": 1.4, "100 K": 4.8, "200 K": 11.7, "298 K": 17.6, "600 K": 31.0, "1000 K": 42.5}, "isochoric_heat_capacity_J_per_K_mol_atoms": {"50 K": 2.9, "100 K": 7.1, "200 K": 12.9, "298 K": 16.4, "600 K": 21.5, "1000 K": 23.5}, "isochoric_specific_heat_at_298_K_J_per_g_K": 0.527, "mean_on_site_force_constant_N_per_m": {"K": 42, "Sn": 458, "P": 1027, "O": 363}, "rms_displacement_along_one_axis_at_298_K_Å": {"K": 0.171, "Sn": 0.064, "P": 0.067, "O": 0.101}, "rms_displacement_along_one_axis_at_0_K_Å": {"K": 0.07, "Sn": 0.031, "P": 0.039, "O": 0.06}, "rms_displacement_by_axis_at_298_K_Å": {"K": {"c": 0.088, "perpendicular to c": 0.2}, "Sn": {"c": 0.059, "perpendicular to c": 0.066}, "P": {"c": 0.067, "perpendicular to c": 0.068}, "O": {"c": 0.101, "perpendicular to c": 0.101}}}, "structure": {"cell": {"a": 8.362, "c": 23.667}, "sites": [["K", "3a", 0, 0, 0], ["K", "3b", 0, 0, 0.5], ["Sn", "6c", 0, 0, 0.1478], ["Sn", "6c", 0, 0, 0.3462], ["P", "18f", 0.0002, 0.29, 0.2505], ["O", "18f", 0.0261, 0.2134, 0.1947], ["O", "18f", 0.032, 0.8298, 0.0926], ["O", "18f", 0.0762, 0.8582, 0.3995], ["O", "18f", 0.085, 0.8556, 0.7025]], "relaxed_in": "r²SCAN", "starting_structure": "a measured one from the Crystallography Open Database"}, "ground_state": {"method": "r²SCAN", "program": "dft", "energy_above_hull_meV_per_atom": 0, "magnetic_order": "none"}, "notes_on_the_results": {"notes": ["The zone's boundary is listed only where a wave doubles the cell. The softest mode there has 71% of its kinetic energy on K and 22% on O, and moves the atoms mostly perpendicular to c. K moves furthest."]}, "run_times": {"this_property": ["r²SCAN single point (36 atoms, 32 k-points): 16 s on 4 vCPUs (AMD EPYC).", "r²SCAN single point, 168 runs: from 11 s (36 atoms, 32 k-points) to 44 s (72 atoms, 16 k-points) on 16 vCPUs (AMD EPYC), summing to 62 min.", "r²SCAN DFPT permittivity and Born charges with their ground state (36 atoms, 25 k-points, further k-points of its own for the field's response): 24 s on 16 vCPUs (AMD EPYC).", "phonopy, phonon spectrum and thermal properties from given force constants (36 atoms): 46 s on 4 vCPUs (Intel Xeon).", "phonopy, phonon density of states from given force constants (36 atoms): 17 s on 4 vCPUs (Intel Xeon).", "phonopy, phonon dispersion from given force constants (36 atoms): 2 s on 4 vCPUs (Intel Xeon).", "Together these used 17 vCPU-hours."]}}